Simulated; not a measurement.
{"formula": "MoO2F2", "space_group": "Pmc2_1", "property": "electric field gradients and quadrupole couplings", "method": {"name": "r²SCAN+rVV10", "program": "dft", "known_error": "In our tests on 74 crystals, 83 quadrupole couplings of various elements lay typically 10% from the measured ones, and within 25% four times in five, though small ones can be far off."}, "notes": ["The gradients are for atoms at rest. Vzz is the tensor's principal value of largest size. A coupling is the size of eQVzz/h, for the isotope's tabulated quadrupole moment Q (Stone, IAEA, INDC(NDS)-0833, 2021). A site's number counts its element's sites in the structure's order.", "The remaining notes are on the crystal's structure and ground state.", "In a wide-gap oxide of Ti, V, Nb, Ta, Mo or W, the gap in r²SCAN+rVV10 is typically 0 to 15% below the measured edge of absorption, by our tests."], "caution": "Some of these results are doubtful; see the notes after them.", "structure": {"cell": {"a": 6.38, "b": 3.944, "c": 7.793}, "sites": [["Mo", "2a", 0, 0.0614, 0], ["O", "2a", 0, 0.0063, 0.219], ["O", "2a", 0, 0.4935, 0.9765], ["F", "4c", 0.278, 0.0289, 0.4558]], "relaxed_in": "r²SCAN+rVV10", "starting_structure": "a calculated one from the Alexandria database"}, "values": {"sites": {"Mo": {"Vzz_1e21_V_per_m2": 7.41, "asymmetry": 0.88, "isotope": "95Mo", "quadrupole_coupling_size_MHz": 3.94, "highest_NQR_line_MHz": 1.06}, "O1": {"Vzz_1e21_V_per_m2": -2.22, "asymmetry": 0.58, "Vzz_axis": "along b", "isotope": "17O", "quadrupole_coupling_size_MHz": 1.37, "highest_NQR_line_MHz": 0.39}, "O2": {"Vzz_1e21_V_per_m2": -1.84, "asymmetry": 0.46, "Vzz_axis": "along c", "isotope": "17O", "quadrupole_coupling_size_MHz": 1.14, "highest_NQR_line_MHz": 0.328}, "F": {"Vzz_1e21_V_per_m2": 9.02, "asymmetry": 0.01}}}, "ground_state": {"method": "r²SCAN+rVV10", "program": "dft", "energy_above_hull_meV_per_atom": 61, "magnetic_order": "none"}, "notes_on_the_results": {"notes": ["By Löwdin's projections, O1's p orbital along the axis of Vzz holds 1.61 electrons, and the two across it 1.55 each on average; O2's p orbital along the axis of Vzz holds 1.60 electrons, and the two across it 1.55 each on average. These counts move charge from anions to cations, so they compare only between sites with like neighbours, and to about 0.03 electron. In our tests an imbalance of under 0.2 electron followed the gradient poorly.", "Where the asymmetry is near 1, Vzz's sign and axis say little.", "The remaining notes are on the crystal's structure and ground state.", "The crystal lies 61 meV per atom above another structure of this formula, one from Alexandria in space group Cmcm."]}, "run_times": {"this_property": ["r²SCAN+rVV10 single point with electric field gradients (10 atoms, 200 k-points): 17 s on 4 vCPUs (AMD EPYC).", "r²SCAN+rVV10 single point (10 atoms, 200 k-points): 17 s on 4 vCPUs (AMD EPYC).", "Together these used 2.3 vCPU-minutes."]}}